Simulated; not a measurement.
{"material": "amorphous SiO₂/largely crystalline HfO₂ with an oxide layer of 50% Ga and 50% Mo", "family": "dipole layers between amorphous silica and largely crystalline hafnia", "design": {"dopant": "Ga", "codopant": "Mo", "share": 50}, "added_cations_1e14_per_cm2": {"Ga": 3.63, "Mo": 3.63}, "method": "Learned potentials made this structure. NEP89 quenched the two films, and PET-MAD relaxed them, and then, with every mass set to 25 u, melted the middle of the stack at 5000 K, held it at 3200 K for 4.5 ps, cooled it to 1400 K in 9 ps and then to 100 K, and relaxed it. r²SCAN at 500 eV (PAW, Γ point, dipole correction) then relaxed it for up to 12 steps, towards 0.12 eV/Å. Atoms tagged 0 stayed where the potentials put them, and those tagged 2 moved as one body. The undoped stacks' and crystalline oxides' values were calculated beforehand in the DFT code, with the same PAW files. A threshold shift is the vacuum step of a blank, which is the same stack with a layer of HfO₂, less this stack's.", "check_against_measurements": "This method missed its check: for six elements, differences between mean shifts were 0.32 V off, where 0.25 was allowed and predicting no change gives 0.44. That supports a large change's direction, and not its size. The other quantities are unchecked. No measured shift was compared for Ga. No measured shift was compared for Mo.", "limits": "There is no silicon channel, gate metal or fixed charge, and the layer was put at the interface by hand. The potentials have no explicit long-range electrostatics. PET-MAD's energies favour large dipoles more than r²SCAN's do, so it probably exaggerates differences between layers. The slab's free faces can set its gap. The melt's height is fixed by an assumed volume for each oxide, which the added thickness mostly repeats.", "note": "This is one small glass. Its step scatters from glass to glass by 0.6 to 1.2 V, depending on the layer, so only the mean of many is a prediction. A state's shares are as the DFT code divides it among the atoms, and another division would give other shares.", "zero_of_the_shifts": "The blank only adds HfO₂ to HfO₂, which should shift nothing, yet its vacuum step lies 0.26 ± 0.05 V from that of the stack with no layer, for an unknown cause. So the zero of these shifts is unsure by about that much, and those from the blank were mostly more negative than the measured ones.", "threshold_shift_of_all_cells_V": {"mean": -0.004, "standard_error": 0.075, "cells": 128, "mean_from_the_stack_with_no_layer": 0.261}, "r2SCAN": {"vacuum_step_hafnia_less_silica_eV": -3.038, "slab_gap_eV": 1.614, "highest_filled_state_shares": {"Si": 0.04, "O": 0.95, "Hf": 0.0, "Mo": 0.0, "Ga": 0.01}, "lowest_empty_state_shares": {"Si": 0.0, "O": 0.37, "Hf": 0.05, "Mo": 0.58, "Ga": 0.0}, "threshold_shift_V": 1.243, "largest_force_left_eV_per_angstrom": 1.091, "dopants": {"Ga": {"effective_coordination_number": 3.95, "oxygen_bond_angstrom": 1.863, "share_of_its_oxygens_on_Si": 0.38, "share_of_its_oxygens_on_Hf": 0.46}, "Mo": {"effective_coordination_number": 3.98, "oxygen_bond_angstrom": 1.784, "share_of_its_oxygens_on_Si": 0.0, "share_of_its_oxygens_on_Hf": 0.71}}, "Si_O_Si_bridges": 44, "oxygens_on_one_Si": 8, "O_O_bonds": 0}, "structure_from_the_learned_potentials": {"cell_angstrom": [10.5, 10.5, 30.0], "elements": "Si O O Si O O Si O O O O O O O O O O O Si Si O Si O O O O Si Si O O Si O O Si Si O Si O Si Si O O O O Si Si O O O O O O O Si Si O O O Si Si Si O O Si O O O Si O O O Si O O O O Hf O O O O Hf O O O O Hf O O O O O O Hf O Hf O O Hf O O O O Hf Hf Hf Hf Hf O Hf Hf Hf Hf O Hf Hf Hf O Hf O O O O Hf O Hf O O O O O O O O O O Hf O O Hf O Hf O O O Mo O O Mo O O Ga O O O O O O O O Ga Ga O O Mo O O Ga Mo O", "tags": "00100110100011011001000010011011101100100111100001101101110010010111010111121121111211222212122221221222112121112122112211122111221212221122211211111111111111111111111111", "positions_angstrom": [[9.808, 4.388, 6.255], [6.827, 3.411, 8.049], [10.384, 3.825, 13.44], [0.954, 9.727, 6.703], [6.502, 7.398, 5.707], [4.923, 7.172, 10.178], [2.966, 4.467, 9.379], [2.878, 5.903, 8.611], [8.601, 7.344, 10.063], [0.759, 0.532, 5.717], [5.803, 4.938, 6.259], [9.678, 7.114, 7.711], [5.348, 8.507, 12.686], [7.116, 10.205, 11.65], [9.866, 4.404, 7.87], [2.737, 8.195, 9.344], [0.797, 1.672, 11.007], [4.779, 7.23, 7.544], [6.358, 0.833, 6.691], [9.708, 1.794, 10.76], [8.28, 4.0, 5.861], [10.03, 7.358, 6.147], [0.396, 3.266, 5.762], [7.738, 0.859, 7.589], [5.838, 4.211, 10.753], [0.888, 8.255, 6.021], [6.811, 3.658, 6.453], [9.818, 6.656, 10.945], [1.705, 9.846, 11.015], [4.859, 0.7, 7.407], [0.037, 4.183, 9.284], [3.008, 7.673, 11.88], [6.119, 1.826, 12.713], [3.263, 0.778, 7.841], [5.837, 3.272, 9.399], [3.228, 4.691, 10.962], [3.914, 7.117, 8.887], [10.159, 9.804, 7.725], [7.034, 1.286, 11.5], [6.037, 6.415, 6.902], [4.265, 3.652, 8.868], [4.078, 1.205, 14.452], [6.379, 1.857, 10.079], [1.576, 3.691, 9.142], [4.619, 7.415, 11.813], [0.844, 1.93, 6.568], [7.196, 6.24, 8.061], [6.655, 10.052, 5.71], [10.175, 5.834, 5.581], [3.192, 1.177, 12.023], [0.082, 5.557, 10.071], [2.39, 1.992, 7.13], [0.503, 7.722, 11.153], [2.202, 0.852, 10.811], [7.415, 8.677, 6.104], [8.169, 5.196, 18.956], [9.527, 3.219, 10.055], [3.048, 1.0, 9.428], [9.21, 0.554, 8.236], [8.287, 7.394, 8.479], [5.011, 2.352, 13.71], [6.299, 2.237, 5.846], [8.869, 8.301, 5.46], [1.981, 8.29, 10.798], [10.222, 1.77, 7.767], [7.925, 4.317, 14.128], [8.558, 1.835, 11.898], [4.622, 4.594, 11.796], [7.6, 8.695, 7.746], [9.177, 0.558, 9.826], [2.43, 9.941, 7.371], [9.324, 5.027, 13.639], [7.0, 1.473, 16.942], [1.029, 3.023, 18.564], [4.105, 8.668, 19.765], [6.196, 9.133, 24.529], [5.257, 0.723, 16.206], [1.215, 8.542, 19.462], [2.698, 9.135, 24.531], [7.885, 0.017, 19.123], [8.208, 8.555, 14.098], [5.952, 9.652, 19.17], [2.99, 9.244, 14.28], [4.442, 6.73, 22.527], [2.692, 6.055, 20.696], [0.921, 0.463, 18.731], [4.441, 2.732, 24.103], [9.694, 6.694, 24.488], [0.944, 9.454, 22.718], [2.694, 3.881, 24.54], [5.536, 9.556, 17.249], [6.192, 1.439, 24.474], [2.793, 2.853, 20.456], [2.695, 0.07, 22.998], [0.937, 1.484, 22.518], [6.196, 0.07, 23.001], [4.44, 1.479, 22.517], [9.787, 0.357, 20.816], [9.696, 0.074, 23.004], [9.696, 9.137, 24.536], [9.753, 5.531, 20.944], [4.445, 9.452, 22.712], [7.945, 1.483, 22.522], [4.446, 7.986, 24.108], [1.112, 1.741, 20.368], [7.837, 1.557, 20.442], [0.942, 2.732, 24.108], [4.579, 6.78, 20.313], [6.189, 3.881, 24.531], [0.829, 6.785, 20.331], [7.915, 6.56, 20.462], [9.041, 7.76, 15.573], [7.947, 7.986, 24.108], [6.144, 0.309, 20.948], [6.193, 5.321, 23.007], [2.693, 5.321, 23.013], [2.726, 9.866, 18.824], [4.306, 3.607, 13.04], [0.945, 7.988, 24.113], [9.692, 1.442, 24.478], [6.305, 2.762, 20.169], [2.556, 0.303, 20.807], [2.523, 6.56, 15.218], [9.694, 5.324, 23.014], [7.948, 6.732, 22.526], [9.802, 9.667, 19.038], [2.729, 8.68, 17.172], [7.528, 7.177, 16.91], [7.945, 4.206, 22.721], [7.948, 9.455, 22.715], [8.968, 1.741, 15.193], [2.695, 6.693, 24.484], [9.479, 2.858, 19.976], [2.69, 1.439, 24.469], [0.944, 4.208, 22.726], [6.198, 6.69, 24.478], [7.582, 3.214, 15.706], [4.474, 0.67, 18.977], [4.44, 4.203, 22.716], [7.943, 2.735, 24.108], [9.692, 3.883, 24.54], [4.529, 1.924, 20.51], [9.119, 9.53, 16.994], [0.94, 6.735, 22.53], [0.398, 5.616, 18.643], [9.686, 4.279, 18.735], [9.634, 6.027, 14.894], [9.228, 5.977, 12.295], [6.013, 6.178, 16.942], [6.139, 5.578, 20.936], [9.249, 3.696, 17.16], [6.806, 9.386, 13.24], [4.882, 6.307, 18.366], [4.987, 5.988, 12.48], [6.596, 4.502, 16.936], [6.518, 7.908, 19.972], [0.9, 0.74, 13.983], [6.596, 10.42, 14.881], [5.735, 2.709, 15.134], [9.35, 7.913, 19.911], [2.603, 0.441, 13.582], [8.146, 0.258, 15.993], [3.442, 3.756, 17.211], [0.456, 8.428, 15.438], [2.187, 2.626, 17.168], [1.242, 2.926, 15.734], [5.201, 6.488, 15.512], [0.066, 2.259, 14.311], [2.213, 8.188, 15.499], [3.047, 1.005, 17.006]]}, "structure_after_r2SCAN": {"cell_angstrom": [10.5, 10.5, 30.0], "elements": "Si O O Si O O Si O O O O O O O O O O O Si Si O Si O O O O Si Si O O Si O O Si Si O Si O Si Si O O O O Si Si O O O O O O O Si Si O O O Si Si Si O O Si O O O Si O O O Si O O O O Hf O O O O Hf O O O O Hf O O O O O O Hf O Hf O O Hf O O O O Hf Hf Hf Hf Hf O Hf Hf Hf Hf O Hf Hf Hf O Hf O O O O Hf O Hf O O O O O O O O O O Hf O O Hf O Hf O O O Mo O O Mo O O Ga O O O O O O O O Ga Ga O O Mo O O Ga Mo O", "tags": "00100110100011011001000010011011101100100111100001101101110010010111010111121121111211222212122221221222112121112122112211122111221212221122211211111111111111111111111111", "positions_angstrom": [[9.808, 4.388, 6.255], [6.827, 3.411, 8.049], [10.418, 4.071, 13.511], [0.954, 9.727, 6.703], [6.502, 7.398, 5.707], [4.921, 7.208, 10.186], [2.951, 4.466, 9.347], [2.878, 5.903, 8.611], [8.642, 7.418, 10.05], [0.759, 0.532, 5.717], [5.803, 4.938, 6.259], [9.678, 7.114, 7.711], [5.564, 8.476, 12.714], [7.086, 10.361, 11.686], [9.866, 4.404, 7.87], [2.738, 8.19, 9.319], [0.833, 1.776, 11.049], [4.779, 7.23, 7.544], [6.358, 0.833, 6.691], [9.744, 1.824, 10.749], [8.28, 4.0, 5.861], [10.03, 7.358, 6.147], [0.396, 3.266, 5.762], [7.738, 0.859, 7.589], [5.806, 4.345, 10.716], [0.888, 8.255, 6.021], [6.811, 3.658, 6.453], [9.843, 6.704, 10.915], [1.484, 9.896, 10.774], [4.859, 0.7, 7.407], [0.036, 4.197, 9.274], [3.103, 8.02, 11.894], [6.19, 2.032, 12.769], [3.263, 0.778, 7.841], [5.843, 3.348, 9.395], [3.168, 4.764, 10.922], [3.914, 7.117, 8.887], [10.159, 9.804, 7.725], [7.07, 1.442, 11.546], [6.037, 6.415, 6.902], [4.265, 3.652, 8.868], [4.016, 1.426, 14.444], [6.414, 1.982, 10.133], [1.567, 3.686, 9.124], [4.667, 7.526, 11.815], [0.844, 1.93, 6.568], [7.196, 6.24, 8.061], [6.655, 10.052, 5.71], [10.175, 5.834, 5.581], [3.193, 0.988, 12.009], [0.067, 5.568, 10.066], [2.39, 1.992, 7.13], [0.596, 7.66, 11.217], [2.171, 0.852, 10.774], [7.415, 8.677, 6.104], [8.266, 5.631, 18.821], [9.522, 3.236, 10.043], [3.066, 1.04, 9.428], [9.21, 0.554, 8.236], [8.287, 7.394, 8.479], [4.998, 2.519, 13.693], [6.299, 2.237, 5.846], [8.869, 8.301, 5.46], [1.986, 8.366, 10.756], [10.222, 1.77, 7.767], [7.929, 4.499, 14.104], [8.633, 1.905, 11.935], [4.564, 4.696, 11.738], [7.6, 8.695, 7.746], [9.203, 0.585, 9.838], [2.43, 9.941, 7.371], [9.3, 5.238, 13.625], [7.01, 1.711, 16.864], [1.038, 3.506, 18.451], [4.299, 9.239, 19.776], [6.318, 9.74, 24.366], [5.157, 1.041, 16.22], [1.291, 9.136, 19.362], [2.819, 9.742, 24.367], [8.03, 0.543, 19.062], [8.392, 9.26, 14.344], [6.124, 10.17, 19.046], [2.975, 9.386, 14.476], [4.564, 7.337, 22.363], [2.797, 6.617, 20.539], [1.153, 1.09, 18.5], [4.562, 3.339, 23.939], [9.816, 7.301, 24.324], [1.066, 10.061, 22.554], [2.816, 4.487, 24.377], [5.563, 9.833, 17.219], [6.314, 2.046, 24.31], [2.892, 3.422, 20.356], [2.816, 0.676, 22.834], [1.058, 2.091, 22.354], [6.318, 0.677, 22.837], [4.562, 2.086, 22.354], [9.972, 0.917, 20.65], [9.817, 0.681, 22.84], [9.818, 9.744, 24.372], [9.89, 6.1, 20.795], [4.567, 10.059, 22.548], [8.066, 2.09, 22.358], [4.568, 8.593, 23.944], [1.234, 2.314, 20.242], [7.922, 2.141, 20.285], [1.064, 3.339, 23.944], [4.708, 7.319, 20.165], [6.311, 4.488, 24.367], [0.932, 7.304, 20.123], [8.044, 7.062, 20.273], [9.222, 8.104, 15.633], [8.069, 8.593, 23.945], [6.213, 0.894, 20.791], [6.314, 5.927, 22.843], [2.815, 5.928, 22.85], [2.906, 10.233, 18.677], [4.212, 3.658, 12.93], [1.067, 8.595, 23.949], [9.814, 2.048, 24.315], [6.379, 3.304, 19.979], [2.722, 0.872, 20.626], [2.744, 6.609, 15.294], [9.816, 5.931, 22.85], [8.069, 7.339, 22.362], [9.922, 10.195, 18.888], [3.039, 8.585, 17.398], [7.75, 7.571, 16.97], [8.067, 4.813, 22.557], [8.07, 10.062, 22.552], [8.876, 1.964, 15.056], [2.816, 7.3, 24.32], [9.537, 3.423, 19.897], [2.812, 2.046, 24.305], [1.065, 4.814, 22.562], [6.319, 7.297, 24.315], [7.533, 3.44, 15.683], [4.616, 1.218, 18.692], [4.562, 4.81, 22.552], [8.064, 3.341, 23.944], [9.814, 4.49, 24.376], [4.604, 2.434, 20.284], [9.21, 9.975, 16.951], [1.062, 7.342, 22.366], [0.473, 6.126, 18.448], [9.798, 4.736, 18.544], [9.535, 6.382, 14.792], [9.169, 6.102, 12.254], [6.164, 6.688, 16.854], [6.27, 6.127, 20.793], [9.284, 4.084, 17.018], [6.812, 9.608, 13.299], [5.014, 6.748, 18.258], [4.859, 6.066, 12.498], [6.603, 4.988, 16.684], [6.665, 8.418, 19.806], [0.834, 0.862, 13.925], [6.402, 10.669, 14.848], [5.674, 2.962, 15.118], [9.46, 8.431, 19.707], [2.565, 0.53, 13.642], [8.073, 0.426, 15.756], [3.48, 3.354, 17.158], [0.68, 8.42, 15.955], [2.017, 2.471, 17.144], [1.16, 2.875, 15.711], [5.412, 7.228, 15.461], [-0.054, 2.381, 14.131], [2.443, 8.214, 15.726], [2.945, 0.798, 16.832]]}, "run_times": ["melt and quench of 2 cells with the learned potential PET-MAD, 64 runs (170 atoms): 2,516 to 6,238 s each on 4 vCPUs (AMD EPYC, Intel Xeon).", "r²SCAN relaxation, 128 runs (170 atoms): 104 to 777 s each on 16 vCPUs (AMD EPYC, Intel Xeon).", "HSE06 single point, 4 runs (170 atoms): 717 to 987 s each on 16 vCPUs (AMD EPYC, Intel Xeon)."]}